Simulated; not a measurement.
{"material": "amorphous SiO₂/largely crystalline HfO₂ with an oxide layer of 50% Nd and 50% W", "family": "dipole layers between amorphous silica and largely crystalline hafnia", "design": {"dopant": "W", "codopant": "Nd", "share": 50}, "added_cations_1e14_per_cm2": {"Nd": 3.63, "W": 3.63}, "method": "Learned potentials made this structure. NEP89 quenched the two films, and PET-MAD relaxed them, and then, with every mass set to 25 u, melted the middle of the stack at 5000 K, held it at 3200 K for 4.5 ps, cooled it to 1400 K in 9 ps and then to 100 K, and relaxed it. r²SCAN in our DFT code at 500 eV (PAW, Γ point, dipole correction) then relaxed it for up to 12 steps, towards 0.12 eV/Å. Atoms tagged 0 stayed where the potentials put them, and those tagged 2 moved as one body. The undoped stacks' and crystalline oxides' values were calculated beforehand in our DFT code, with the same PAW files. A threshold shift is the vacuum step of a blank, which is the same stack with a layer of HfO₂, less this stack's. The learned potential is poor for open 4f shells, so it melted La in place of Nd, and only the DFT relaxation tells the two apart. There Nd is trivalent, with its 4f electrons held in the core, so their levels are left out of the gap.", "check_against_measurements": "This method missed its check: for six elements, differences between mean shifts were 0.32 V off, where 0.25 was allowed and predicting no change gives 0.44. That supports a large change's direction, and not its size. The other quantities are unchecked. No measured shift was compared for Nd. No measured shift was compared for W.", "limits": "There is no silicon channel, gate metal or fixed charge, and the layer was put at the interface by hand. The potentials have no explicit long-range electrostatics. PET-MAD's energies favour large dipoles more than r²SCAN's do, so it probably exaggerates differences between layers. The slab's free faces can set its gap. The melt's height is fixed by an assumed volume for each oxide, which the added thickness mostly repeats.", "note": "This is one small glass. Its step scatters from glass to glass by 0.6 to 1.2 V, depending on the layer, so only the mean of many is a prediction. A state's shares are as our DFT code divides it among the atoms, and another division would give other shares.", "caution": "Some of these results are doubtful; see the notes after them.", "zero_of_the_shifts": "The blank only adds HfO₂ to HfO₂, which should shift nothing, yet its vacuum step lies 0.26 ± 0.05 V from that of the stack with no layer, for an unknown cause. So the zero of these shifts is unsure by about that much, and those from the blank were mostly more negative than the measured ones.", "threshold_shift_of_all_cells_V": {"mean": -0.322, "standard_error": 0.081, "cells": 128, "mean_from_the_stack_with_no_layer": -0.058}, "r2SCAN": {"vacuum_step_hafnia_less_silica_eV": -0.965, "slab_gap_eV": 3.536, "highest_filled_state_shares": {"Si": 0.0, "O": 0.96, "Hf": 0.04, "W": 0.0, "Nd": 0.0}, "lowest_empty_state_shares": {"Si": 0.0, "O": 0.39, "Hf": 0.03, "W": 0.54, "Nd": 0.03}, "threshold_shift_V": -1.127, "largest_force_left_eV_per_angstrom": 0.234, "dopants": {"Nd": {"effective_coordination_number": 5.65, "oxygen_bond_angstrom": 2.381, "share_of_its_oxygens_on_Si": 0.26, "share_of_its_oxygens_on_Hf": 0.3}, "W": {"effective_coordination_number": 4.23, "oxygen_bond_angstrom": 1.819, "share_of_its_oxygens_on_Si": 0.0, "share_of_its_oxygens_on_Hf": 0.35}}, "Si_O_Si_bridges": 46, "oxygens_on_one_Si": 4, "O_O_bonds": 0}, "structure_from_the_learned_potentials": {"cell_angstrom": [10.5, 10.5, 30.0], "elements": "Si O Si Si Si O O O O Si O O Si O O O O O Si O O Si O O Si Si O Si O Si O O O O Si O O Si O Si O O O Si Si O Si Si Si O Si O O O Si O O O O O O O O Si O O O O O Si O O O Hf Hf Hf Hf Hf Hf O Hf O Hf O O O O O Hf Hf O O O O Hf O O O Hf O O O O O Hf O O O O Hf Hf Hf Hf O O O O O O O O Hf O Hf O O O Hf O O O O Hf O O O O Hf O Hf O O Hf O W O W Nd Nd O Nd Nd O O O O O O O O O O O O O O W O W O", "tags": "11110110001110111110001100100110001001000111100100111100011001000011011112122121111121212221122221111212121121221211221111211221112211222222122211111111111111111111111111", "positions_angstrom": [[8.812, 8.745, 11.813], [10.016, 8.106, 12.626], [6.156, 7.538, 11.597], [2.321, 7.346, 9.441], [8.864, 7.868, 6.295], [10.285, 2.004, 11.717], [1.661, 6.15, 10.336], [5.533, 2.681, 6.632], [7.373, 4.471, 5.992], [2.384, 2.802, 8.848], [9.545, 5.696, 13.64], [9.305, 3.937, 10.296], [5.037, 4.879, 11.657], [10.433, 10.126, 8.523], [4.531, 10.052, 10.38], [8.735, 1.184, 9.733], [8.864, 10.333, 12.007], [3.269, 1.739, 9.666], [7.889, 7.463, 9.326], [9.747, 3.645, 5.343], [7.304, 3.575, 8.436], [9.928, 2.061, 5.724], [6.139, 5.983, 12.181], [8.923, 8.315, 10.246], [4.35, 5.27, 8.752], [6.373, 3.944, 7.143], [2.506, 8.543, 10.49], [0.784, 9.171, 7.511], [3.167, 4.187, 8.633], [1.947, 5.557, 11.828], [1.027, 4.238, 11.912], [6.188, 0.344, 5.614], [8.029, 0.079, 7.459], [1.421, 7.861, 8.196], [0.182, 3.334, 10.902], [2.064, 2.247, 7.384], [4.922, 0.519, 7.966], [6.095, 2.03, 11.856], [10.311, 8.581, 6.374], [8.949, 4.845, 6.125], [3.718, 6.763, 8.832], [1.529, 6.524, 13.04], [7.369, 8.249, 12.386], [8.545, 4.496, 8.991], [4.641, 0.891, 9.528], [1.906, 10.106, 6.828], [2.13, 1.106, 6.251], [8.896, 1.283, 11.34], [5.07, 1.144, 6.466], [5.334, 5.141, 7.484], [3.643, 9.204, 11.437], [4.696, 8.05, 11.974], [5.765, 1.794, 10.282], [8.007, 5.889, 9.566], [7.746, 10.481, 5.853], [3.649, 1.097, 5.668], [9.071, 6.394, 5.62], [5.193, 4.878, 10.068], [5.597, 3.535, 12.354], [9.815, 1.931, 7.352], [0.899, 1.515, 5.253], [5.577, 0.964, 12.887], [9.45, 4.824, 7.682], [9.256, 0.728, 8.291], [8.181, 7.773, 7.78], [7.981, 8.925, 5.413], [3.512, 5.182, 12.052], [7.716, 2.217, 11.947], [8.751, 1.072, 5.136], [0.061, 6.952, 13.612], [6.419, 7.737, 9.996], [1.007, 2.996, 9.588], [8.794, 2.406, 14.647], [7.004, 9.073, 24.435], [5.285, 2.434, 19.654], [8.754, 6.489, 23.336], [5.251, 1.237, 23.333], [1.768, 7.512, 19.528], [5.252, 6.487, 23.337], [10.426, 1.062, 19.26], [6.995, 4.951, 20.721], [8.248, 4.968, 16.349], [8.644, 2.3, 19.545], [4.868, 10.486, 17.115], [1.75, 10.368, 24.804], [1.85, 3.737, 20.602], [0.007, 5.08, 22.857], [5.343, 6.183, 21.204], [0.003, 9.076, 24.436], [1.752, 6.487, 23.34], [10.499, 10.33, 22.852], [1.773, 6.228, 21.212], [3.441, 6.464, 19.235], [3.5, 10.325, 22.849], [0.003, 3.824, 24.438], [7.003, 2.35, 23.046], [1.75, 2.674, 24.861], [3.477, 1.367, 19.359], [8.904, 7.369, 19.503], [9.02, 7.364, 17.317], [8.749, 6.278, 21.216], [8.754, 7.925, 24.863], [0.056, 6.177, 19.344], [5.252, 10.366, 24.806], [6.891, 10.204, 20.746], [0.003, 7.606, 23.046], [0.039, 8.798, 18.953], [6.465, 8.142, 17.64], [8.75, 10.366, 24.81], [3.376, 10.302, 20.646], [8.754, 1.238, 23.335], [3.503, 9.074, 24.434], [10.485, 10.18, 20.686], [1.752, 7.927, 24.864], [5.184, 0.906, 21.243], [10.231, 3.569, 19.022], [7.004, 10.324, 22.85], [3.502, 7.6, 23.048], [7.459, 6.118, 18.98], [8.732, 0.973, 21.198], [3.857, 3.358, 15.96], [3.676, 5.025, 20.695], [0.002, 2.358, 23.043], [1.597, 2.296, 19.122], [1.881, 3.816, 17.694], [7.003, 7.6, 23.046], [8.749, 5.116, 24.807], [0.073, 8.487, 16.82], [3.077, 9.132, 18.848], [1.458, 7.132, 17.413], [5.252, 2.674, 24.86], [3.498, 5.073, 22.854], [0.076, 4.738, 20.79], [8.764, 3.728, 21.043], [7.0, 5.074, 22.852], [3.501, 2.351, 23.046], [5.25, 5.115, 24.81], [3.501, 3.822, 24.437], [8.754, 2.675, 24.863], [1.75, 1.239, 23.332], [4.062, 7.951, 16.618], [5.253, 7.925, 24.86], [7.002, 3.822, 24.435], [1.752, 5.117, 24.816], [4.761, 8.953, 17.911], [5.321, 9.224, 19.858], [8.578, 1.113, 15.858], [10.455, 4.948, 17.076], [4.483, 10.39, 14.468], [2.672, 1.311, 14.654], [3.497, 5.454, 17.136], [7.779, 4.568, 14.035], [1.71, 8.996, 20.938], [9.833, 10.269, 16.04], [1.68, 0.99, 21.13], [7.032, 6.906, 15.127], [4.178, 3.981, 18.988], [5.304, 3.64, 21.206], [0.241, 7.556, 15.088], [3.114, 9.872, 12.755], [1.013, 3.646, 15.268], [1.753, 1.368, 17.209], [6.926, 1.022, 19.302], [5.756, 5.462, 16.99], [6.989, 3.519, 19.232], [8.544, 9.019, 20.567], [7.172, 6.468, 16.82], [7.028, 0.393, 15.525], [2.272, 2.528, 15.895], [8.568, 2.009, 17.383]]}, "structure_after_r2SCAN": {"cell_angstrom": [10.5, 10.5, 30.0], "elements": "Si O Si Si Si O O O O Si O O Si O O O O O Si O O Si O O Si Si O Si O Si O O O O Si O O Si O Si O O O Si Si O Si Si Si O Si O O O Si O O O O O O O O Si O O O O O Si O O O Hf Hf Hf Hf Hf Hf O Hf O Hf O O O O O Hf Hf O O O O Hf O O O Hf O O O O O Hf O O O O Hf Hf Hf Hf O O O O O O O O Hf O Hf O O O Hf O O O O Hf O O O O Hf O Hf O O Hf O W O W Nd Nd O Nd Nd O O O O O O O O O O O O O O W O W O", "tags": "11110110001110111110001100100110001001000111100100111100011001000011011112122121111121212221122221111212121121221211221111211221112211222222122211111111111111111111111111", "positions_angstrom": [[8.8, 8.779, 11.799], [10.001, 8.135, 12.612], [6.148, 7.592, 11.588], [2.339, 7.386, 9.451], [8.864, 7.868, 6.295], [10.221, 2.061, 11.749], [1.678, 6.217, 10.382], [5.533, 2.681, 6.632], [7.373, 4.471, 5.992], [2.384, 2.802, 8.848], [9.312, 5.569, 13.051], [9.327, 3.967, 10.278], [5.03, 4.973, 11.663], [10.433, 10.126, 8.523], [4.592, 10.095, 10.421], [8.733, 1.21, 9.725], [8.836, 10.368, 11.991], [3.249, 1.719, 9.661], [7.88, 7.478, 9.328], [9.747, 3.645, 5.343], [7.304, 3.575, 8.436], [9.928, 2.061, 5.724], [6.172, 6.031, 12.121], [8.917, 8.336, 10.235], [4.35, 5.27, 8.752], [6.373, 3.944, 7.143], [2.541, 8.624, 10.45], [0.784, 9.171, 7.511], [3.167, 4.187, 8.633], [1.94, 5.575, 11.854], [1.15, 4.172, 11.849], [6.188, 0.344, 5.614], [8.029, 0.079, 7.459], [1.421, 7.861, 8.196], [0.189, 3.337, 10.887], [2.064, 2.247, 7.384], [4.922, 0.519, 7.966], [6.014, 2.093, 11.828], [10.311, 8.581, 6.374], [8.949, 4.845, 6.125], [3.718, 6.763, 8.832], [1.363, 6.424, 13.09], [7.349, 8.318, 12.372], [8.537, 4.513, 8.989], [4.639, 0.905, 9.526], [1.906, 10.106, 6.828], [2.13, 1.106, 6.251], [8.859, 1.313, 11.336], [5.07, 1.144, 6.466], [5.334, 5.141, 7.484], [3.666, 9.245, 11.454], [4.66, 8.034, 11.925], [5.733, 1.873, 10.246], [7.982, 5.899, 9.556], [7.746, 10.481, 5.853], [3.649, 1.097, 5.668], [9.071, 6.394, 5.62], [5.161, 4.875, 10.078], [5.617, 3.63, 12.358], [9.815, 1.931, 7.352], [0.899, 1.515, 5.253], [5.353, 1.144, 12.875], [9.45, 4.824, 7.682], [9.256, 0.728, 8.291], [8.181, 7.773, 7.78], [7.981, 8.925, 5.413], [3.522, 5.279, 12.12], [7.647, 2.241, 11.917], [8.751, 1.072, 5.136], [-0.205, 6.772, 13.445], [6.414, 7.778, 9.98], [0.988, 2.943, 9.572], [8.196, 1.965, 14.549], [6.176, 8.617, 24.288], [4.496, 1.966, 19.505], [7.926, 6.033, 23.19], [4.423, 0.781, 23.187], [1.005, 7.067, 19.392], [4.424, 6.03, 23.191], [9.626, 0.644, 19.148], [6.178, 4.535, 20.552], [7.648, 4.534, 16.126], [7.846, 1.891, 19.411], [3.933, 9.898, 16.733], [0.923, 9.912, 24.658], [1.053, 3.296, 20.422], [-0.821, 4.624, 22.71], [4.519, 5.72, 21.052], [-0.825, 8.62, 24.289], [0.924, 6.031, 23.194], [9.671, 9.873, 22.705], [0.964, 5.779, 21.084], [2.606, 5.922, 19.108], [2.672, 9.868, 22.703], [-0.825, 3.367, 24.291], [6.176, 1.894, 22.899], [0.922, 2.218, 24.715], [2.645, 0.933, 19.15], [8.068, 6.932, 19.333], [8.311, 6.9, 17.163], [7.884, 5.854, 21.055], [7.926, 7.468, 24.716], [-0.761, 5.773, 19.262], [4.424, 9.91, 24.66], [6.114, 9.768, 20.578], [-0.824, 7.15, 22.899], [-0.742, 8.378, 18.802], [5.75, 7.683, 17.222], [7.922, 9.91, 24.664], [2.504, 9.907, 20.503], [7.926, 0.782, 23.189], [2.675, 8.617, 24.288], [9.654, 9.725, 20.534], [0.924, 7.471, 24.718], [4.35, 0.393, 21.057], [9.458, 3.166, 18.889], [6.176, 9.867, 22.704], [2.674, 7.143, 22.902], [6.635, 5.691, 18.761], [7.906, 0.535, 21.05], [2.958, 2.693, 15.63], [2.858, 4.536, 20.566], [-0.826, 1.901, 22.896], [0.774, 1.878, 18.927], [1.124, 3.382, 17.487], [6.176, 7.144, 22.9], [7.922, 4.659, 24.661], [-0.677, 8.074, 16.697], [2.41, 8.644, 18.799], [0.674, 6.651, 17.333], [4.425, 2.218, 24.713], [2.671, 4.616, 22.708], [-0.724, 4.306, 20.657], [7.958, 3.303, 20.899], [6.172, 4.618, 22.705], [2.674, 1.894, 22.9], [4.422, 4.659, 24.663], [2.673, 3.366, 24.291], [7.926, 2.218, 24.717], [0.922, 0.783, 23.185], [3.25, 7.23, 16.704], [4.425, 7.469, 24.714], [6.175, 3.365, 24.289], [0.924, 4.66, 24.67], [4.037, 8.442, 17.697], [4.802, 8.687, 19.508], [7.801, 0.741, 15.761], [9.729, 4.66, 17.072], [3.881, 11.095, 14.467], [1.433, 0.998, 14.378], [2.84, 4.891, 17.061], [7.726, 4.3, 13.786], [0.882, 8.568, 20.799], [8.903, 9.769, 15.906], [0.879, 0.561, 20.983], [6.661, 6.498, 14.819], [3.431, 3.528, 18.808], [4.471, 3.154, 21.062], [-0.366, 7.126, 15.002], [3.112, 9.927, 12.755], [-0.01, 3.418, 15.126], [0.696, 0.991, 16.971], [6.142, 0.61, 19.145], [5.031, 5.046, 16.428], [6.176, 3.094, 19.093], [7.771, 8.587, 20.414], [6.486, 6.03, 16.491], [6.142, 0.262, 15.474], [1.198, 2.168, 15.663], [7.852, 1.642, 17.275]]}, "notes_on_the_results": {"known_limit": "Where our DFT code holds a lanthanide's 4f shell in the core, it uses pslibrary's PAW files with an added f projector. That projector was set by agreement with VASP, so a repeat in VASP isn't wholly independent. "}, "run_times": ["melt and quench of 2 cells with the learned potential PET-MAD, 64 runs (170 atoms): 2,180 to 5,684 s each on 4 vCPUs (AMD EPYC, Intel Xeon).", "r²SCAN relaxation in our DFT code, 128 runs (170 atoms): 143 to 1,262 s each on 16 vCPUs (AMD EPYC, Intel Xeon).", "HSE06 single point in our DFT code, 4 runs (170 atoms): 430 to 771 s each on 16 vCPUs (AMD EPYC, Intel Xeon)."]}